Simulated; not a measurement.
{"formula": "K2Ag2Au", "space_group": "Immm", "property": "optical response and colour of a metal", "method": {"name": "r²SCAN", "program": "dft", "known_error": "In our tests on 21 metals, its reflectance near 633 nm missed the measured one by 4 percentage points in the median, but by 19 to 28 in copper, TiN and AuAl₂, and in an earlier test by 38 in VN."}, "notes": ["The spectrum is that of independent particles, without local fields or spin–orbit coupling. The free electrons' damping isn't calculated, but taken as 0.1 eV. The transitions between bands are smeared by 0.1 eV, and their lifetimes, which would smooth peaks and dips, are left out.", "A reflectance is a flat surface's at normal incidence, and the colour is that of its mirror reflection in daylight. They and ε are means over polarisations. The film is free-standing and has that mean ε, and the sunlight is AM1.5G. The sphere is far smaller than the wavelength, and a value for a range is a mean over photon energy.", "r²SCAN puts the filled d bands of Ag and Au too high, so any transitions from them begin too low, in a true metal by some tenths of an eV.", "The lowest plasmon is taken as the first energy at which ε₁ rises through zero with an ε₂ under 2, or under 5 if that zero is sharp. The strongest peak of energy loss can lie far higher."], "structure": {"cell": {"a": 4.911, "b": 5.569, "c": 10.282}, "sites": [["K", "4i", 0, 0, 0.3047], ["Ag", "4g", 0, 0.2523, 0], ["Au", "2b", 0, 0.5, 0.5]], "relaxed_in": "r²SCAN", "starting_structure": "a calculated one from the Open Quantum Materials Database"}, "values": {"unscreened_plasma_energy_of_free_electrons_eV": 4.11, "least_unscreened_plasma_energy_over_polarisations_eV": 2.86, "polarisation_of_plasmon_and_onset": "along a", "lowest_plasmon_eV": 6.37, "interband_onset_eV": null, "reflectance_percent": {"450 nm": 52, "550 nm": 50, "633 nm": 49, "650 nm": 49}, "permittivity_at_633_nm": {"ε1": -5.8, "ε2": 6.7}, "interband_ε2": {"0.5 eV": 14, "0.75 eV": 5.2, "1 eV": 4.0, "1.25 eV": 18, "1.5 eV": 20, "2 eV": 6.2, "3 eV": 2.9, "5 eV": 2.8}, "plasmonic_quality_−ε1/ε2_at_633_nm": 0.86, "colour_CIELAB": {"L*": 76, "a*": 0, "b*": -2, "C*": 2}, "sunlight_absorbed_by_an_opaque_piece_percent": 48, "daylight_through_a_10_nm_film_percent": 55, "width_of_hyperbolic_range_eV": 1.48, "absorption_of_a_small_sphere_in_water_um2_per_um3": {"400 to 700 nm": 32, "700 to 1350 nm": 11}, "mean_interband_ε2_from_800_to_2500_nm": 11}, "ground_state": {"method": "r²SCAN", "program": "dft", "energy_above_hull_meV_per_atom": 18, "magnetic_order": "none"}, "notes_on_the_results": {"notes": ["The free electrons' plasma energy is 4.11 eV (4.8 along a, 4.4 along b and 2.9 along c). The plasmon is given for light polarised along a, where the crystal conducts best. That polarisation's ε₁ first rises through zero at 0.99 eV, but with an ε₂ of 9.0 that is too damped to count as a plasmon. The lowest zero that is sharp, or has little loss, is the plasmon at 6.37 eV. By axis, the lowest plasmons are: 6.37 eV (a zero at 0.99 eV is too damped) along a, 6.57 eV (a zero at 1.04 eV is too damped) along b and 1.34 eV along c.", "Up to 8 eV, the mean ε₂ of the transitions between bands has local peaks of 21 at 1.4 eV and 3.7 at 4.6 eV. For light polarised along a, the ε₂ of the transitions between bands is already over 1 at 0.3 eV, the lowest energy that is looked at, so no onset is given. A clear window, in which it stays under 1 just above the plasmon, is looked for only where the plasmon lies under 5 eV.", "At 633 nm, by axis, ε is −16 + 10i along a, −5.5 + 9.0i along b and 3.8 + 1.1i along c. Depending on the polarisation, it reflects 78% along a, 57% along b and 12% along c, a contrast of 67 points by the unrounded values.", "Between 0.5 and 5 eV, a small sphere of it in water absorbs with its most prominent peak at 3.20 eV, where its cross-section for each volume is 107 μm² per μm³ and ε is −3.2 + 1.7i for the polarisation that absorbs most. The sphere's plasmon needs ε₁ near −3.5 and a small ε₂.", "From 1.69 eV to 3.17 eV the crystal is hyperbolic: ε₁ is negative for one polarisation and positive for another, and in both larger in size than ε₂. The loss matters least at 2.32 eV, where ε is −9.9 + 4.7i along a, −5.2 + 8.8i along b and 4.7 + 1.9i along c. Its lower end is set by the negative ε₁, and just beyond it ε is −21 + 21i along a. Its upper end is set by the positive ε₁, and just beyond it ε is 5.6 + 5.7i along c."]}, "run_times": {"this_property": ["r²SCAN single point with independent-particle optics (5 atoms, 432 k-points, 78 bands, k·p interpolation between the k-points): 66 s on 4 vCPUs (Intel Xeon)."]}}